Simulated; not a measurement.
{"formula": "Ba2VO4", "space_group": "I4/mmm", "property": "quasiparticle band gap", "method": {"name": "G₀W₀ from r²SCAN, without phonons or spin–orbit coupling, but for the values that name the coupling", "program": "VASP 6.6.1", "known_error": "In our tests on 16 magnetic insulators of 3d metals, G₀W₀ from r²SCAN missed the measured gap, mostly an optical one, by 0.35 eV on average and by 1.1 at worst, and was usually too narrow."}, "notes": ["The d orbitals of V are filled as in the ground state, but neither r²SCAN nor G₀W₀ has a U.", "Whether the gap is direct is judged in the zone of the magnetic cell, which is twice as large as the crystal's primitive cell and folds its bands.", "VASP gives the quasiparticle levels, in the ground state's magnetic order, and our own scripts extrapolate them in k-points and basis and interpolate them between k-points.", "The remaining notes are on the crystal's structure and ground state.", "r²SCAN+U can choose the wrong magnetic order, or give one to a crystal that really has none.", "A U can give moments to a compound with one d electron that really has none, as it does the metal SrVO₃, and VO₂, whose ions really pair."], "caution": "The crystal's structure or ground state is in some doubt; see the notes after the results.", "structure": {"cell": {"a": 4.037, "c": 13.047}, "sites": [["Ba", "4e", 0, 0, 0.3596], ["V", "2a", 0, 0, 0], ["O", "4c", 0, 0.5, 0], ["O", "4e", 0, 0, 0.1441]], "relaxed_in": "r²SCAN+U (U = 1 eV on V)", "starting_structure": "a calculated one from the Alexandria database"}, "values": {"band_gap_eV": 1.69, "gap_type": "indirect", "least_direct_gap_eV": 1.89, "numerical_error_eV": 0.18, "band_gap_with_spin_orbit_eV": 1.68, "band_gap_in_r²SCAN_eV": 0.67, "quasiparticle_weight_at_valence_top": 0.7, "quasiparticle_weight_at_conduction_bottom": 0.71}, "ground_state": {"method": "r²SCAN+U", "program": "our DFT code", "energy_above_hull_meV_per_atom": 21, "band_gap_eV": 1.18, "magnetic_order": "antiferromagnetic"}, "notes_on_the_results": {"notes": ["By their charge within the atoms' spheres, at the nearest k-points that were calculated, the states at the top are 67% V d and 21% O p, and those at the bottom 60% V d and 11% O p. In these runs r²SCAN's own gap is 0.67 eV. The electrons' permittivity ε∞, in the RPA on r²SCAN's orbitals, is 4.7 on the finest mesh. The quasiparticles' weights Z are 0.70 at the top and 0.71 at the bottom.", "Convergence: meshes of 4, 8 and 27 k-points, with the screening and the empty bands cut off at 100 eV, put the two edge states 1.69 eV apart. Extrapolating the mesh changes that by +0.01 eV, and extrapolating the basis by −0.01 eV. These steps are numerical, and only their sum is G₀W₀'s gap. The basis's effect was found on a coarse mesh, in the chemical cell with parallel spins, with cutoffs of up to 400 eV, and carried to these states by a fit on their orbitals. The gap's numerical error is about ±0.18 eV, mostly from the basis.", "With spin–orbit coupling and the spins along c, the gap is 1.68 eV. The shifts are those of like states in self-consistent r²SCAN+U, at the edges' k-points and others near them in energy. That run has a U of 4 eV, starts from the collinear filling of the d orbitals, and tries no other.", "The remaining notes are on the crystal's structure and ground state.", "The crystal lies 21 meV per atom above another structure of this formula, one from the Materials Project in space group P2_1/c.", "The lowest calculated mixture of competing phases rests on the fitted energy of V, with which that metal's compounds are usually off by 0.1 eV for each of its atoms, and seldom by over 0.3. Alloys and other metal-rich compounds of V are left out in r²SCAN+U, and one of them might lower the mixture."]}, "run_times": {"this_property": ["Our DFT code, r²SCAN+U single point with band energies (14 atoms, 200 k-points, bands at 7 k-points, spin-polarised): 8 s on 16 vCPUs (Intel Xeon)."]}}